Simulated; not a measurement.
{"material": "amorphous Sc₂Si₂O₇ on 4H-SiC", "family": "amorphous insulators on GaN and silicon carbide", "design": {"channel": "4H-SiC", "host": "Si", "guest": "Sc", "share": 0.5, "nitrogen": 0}, "what": "one periodic stack of amorphous Sc₂Si₂O₇ and 4H-SiC(0001), with two interfaces", "formula": "Sc18C120H24O75Si138", "method": "Quenched from the melt with the learned potential PET-MAD, and partly relaxed in r²SCAN with the channel's inner planes held. The barriers use this stack's line-up, HSE06 edges for the channel, and dielectric-dependent PBE0 edges for the vibrating glass. The channel is two mirrored halves, whose backs are capped with hydrogen and face each other across a gap.", "check_against_measurements": {"summary": "Barriers for holes were compared with 18 photoemission values from three groups, mostly of simple oxides on GaN. A change of insulator within one group's values was 0.63 eV off, against 1.03 eV for predicting no change, but among the metal oxides alone it was hardly better than predicting no change. Barriers for electrons failed the same check (1.6 eV off, no better than no change), and oxynitrides, the interface's own dipole and the other properties are unchecked.", "properties": {"barrier for holes": {"bar": "missed, with an error in a change of 0.63 eV, where 0.5 was allowed and predicting no change gives 1.03", "least_change_taken_as_resolved": "0.65 eV"}}, "failed": {"barrier for electrons": "an error in a change of 1.63 eV, against a bar of 0.50 and 1.60 for predicting no change"}}, "known_limit": "Against 12 measured cases on GaN and SiC, ten of this method's conduction edges were within about 0.8 eV, as often high as low. MgO's was about 3 eV too low, and that of an oxide of Al and Ti 1.5 eV too high. So a change in the barrier for electrons between insulators was no better than predicting none.", "caveats": ["By our own rule, a cell is partly crystallised if its cations' strongest Bragg peak is over half a perfect crystal's. Glassy ones have 0.15 to 0.4 of it, and some lie between.", "The hybrid's gaps of these glasses can miss those of real films by about 2 eV either way. Silica's is 9.9 eV against a measured 8.9 (Afanas'ev and Stesmans, 2000), and MgO's barriers on GaN are 2.3 eV for holes and 0.1 for electrons, against a measured 1.2 and 2.8 (Supardan and colleagues, 2019)."], "against_photoemission": "This very pair wasn't compared. In the check's SiO₂ on 4H-SiC, the insulator's conduction edge over the channel's valence edge is 0.13 eV above one group's measured value, and the barrier for holes is 0.88 eV above one group's measured value. This design may miss by another amount.", "quench_ps": 13.8, "partly_crystallised": false, "strongest_bragg_peak_of_the_cations": 0.224, "barriers_ev": {"electrons": 1.221, "holes": 3.105}, "r2scan_gap_at_one_k_point_ev": 2.471, "largest_force_left_ev_angstrom": 0.055, "structure_from_learned_potential": {"lattice_angstrom": [[9.228, 5.328, 0.0], [-9.228, 5.328, 0.0], [0.0, 0.0, 43.895]], "sites_fractional": [["Si", 0.9956, 0.4961, 0.626], ["Si", 0.1547, 0.829, 0.6252], ["Si", 0.9935, 0.9992, 0.6254], ["Si", 0.1622, 0.3331, 0.6251], ["Si", 0.3309, 0.6693, 0.625], ["Si", 0.3282, 0.1618, 0.6252], ["Si", 0.4958, 0.4981, 0.6255], ["Si", 0.6674, 0.8347, 0.6238], ["Si", 0.4979, 0.9983, 0.6229], ["Si", 0.6648, 0.3286, 0.6244], ["Si", 0.8269, 0.6634, 0.6246], ["Si", 0.8303, 0.1625, 0.6226], ["C", 0.1618, 0.6644, 0.6114], ["C", 0.3275, 0.9949, 0.6104], ["C", 0.1621, 0.1652, 0.6112], ["C", 0.3306, 0.5011, 0.6112], ["C", 0.4984, 0.8311, 0.61], ["C", 0.4965, 0.3311, 0.6114], ["C", 0.6612, 0.6644, 0.6106], ["C", 0.8316, 0.9978, 0.6088], ["C", 0.6635, 0.1631, 0.6089], ["C", 0.8317, 0.4984, 0.6105], ["C", 0.993, 0.8331, 0.6102], ["C", 0.9967, 0.3329, 0.6101], ["Si", 0.1655, 0.6661, 0.5676], ["Si", 0.332, 0.999, 0.5673], ["Si", 0.1654, 0.166, 0.5676], ["Si", 0.3331, 0.5005, 0.5675], ["Si", 0.4997, 0.8326, 0.5669], ["Si", 0.4993, 0.3331, 0.5676], ["Si", 0.6655, 0.666, 0.5673], ["Si", 0.8335, 0.9994, 0.5664], ["Si", 0.6661, 0.1661, 0.5665], ["Si", 0.8335, 0.4997, 0.5674], ["Si", 0.9989, 0.8338, 0.5672], ["Si", 0.9995, 0.3338, 0.5671], ["C", 0.1667, 0.5, 0.5527], ["C", 0.3333, 0.8333, 0.5527], ["C", 0.1667, 1.0, 0.5527], ["C", 0.3333, 0.3333, 0.5527], ["C", 0.5, 0.6667, 0.5527], ["C", 0.5, 0.1667, 0.5527], ["C", 0.6667, 0.5, 0.5527], ["C", 0.8333, 0.8333, 0.5527], ["C", 0.6667, 1.0, 0.5527], ["C", 0.8333, 0.3333, 0.5527], ["C", 0.0, 0.6667, 0.5527], ["C", 0.0, 0.1667, 0.5527], ["Si", 0.1667, 0.5, 0.5096], ["Si", 0.3333, 0.8333, 0.5096], ["Si", 0.1667, 1.0, 0.5096], ["Si", 0.3333, 0.3333, 0.5096], ["Si", 0.5, 0.6667, 0.5096], ["Si", 0.5, 0.1667, 0.5096], ["Si", 0.6667, 0.5, 0.5096], ["Si", 0.8333, 0.8333, 0.5096], ["Si", 0.6667, 1.0, 0.5096], ["Si", 0.8333, 0.3333, 0.5096], ["Si", 0.0, 0.6667, 0.5096], ["Si", 0.0, 0.1667, 0.5096], ["C", 0.1667, 0.6667, 0.4952], ["C", 0.3333, 0.0, 0.4952], ["C", 0.1667, 0.1667, 0.4952], ["C", 0.3333, 0.5, 0.4952], ["C", 0.5, 0.8333, 0.4952], ["C", 0.5, 0.3333, 0.4952], ["C", 0.6667, 0.6667, 0.4952], ["C", 0.8333, 0.0, 0.4952], ["C", 0.6667, 0.1667, 0.4952], ["C", 0.8333, 0.5, 0.4952], ["C", 0.0, 0.8333, 0.4952], ["C", 0.0, 0.3333, 0.4952], ["Si", 0.1667, 0.6667, 0.4522], ["Si", 0.3333, 0.0, 0.4522], ["Si", 0.1667, 0.1667, 0.4522], ["Si", 0.3333, 0.5, 0.4522], ["Si", 0.5, 0.8333, 0.4522], ["Si", 0.5, 0.3333, 0.4522], ["Si", 0.6667, 0.6667, 0.4522], ["Si", 0.8333, 0.0, 0.4522], ["Si", 0.6667, 0.1667, 0.4522], ["Si", 0.8333, 0.5, 0.4522], ["Si", 0.0, 0.8333, 0.4522], ["Si", 0.0, 0.3333, 0.4522], ["C", 1.0, 0.5, 0.438], ["C", 0.1667, 0.8333, 0.438], ["C", 0.0, 0.0, 0.438], ["C", 0.1667, 0.3333, 0.438], ["C", 0.3333, 0.6667, 0.438], ["C", 0.3333, 0.1667, 0.438], ["C", 0.5, 0.5, 0.438], ["C", 0.6667, 0.8333, 0.438], ["C", 0.5, 1.0, 0.438], ["C", 0.6667, 0.3333, 0.438], ["C", 0.8333, 0.6667, 0.438], ["C", 0.8333, 0.1667, 0.438], ["Si", 1.0, 0.5, 0.3949], ["Si", 0.1667, 0.8333, 0.3949], ["Si", 0.0, 0.0, 0.3949], ["Si", 0.1667, 0.3333, 0.3949], ["Si", 0.3333, 0.6667, 0.3949], ["Si", 0.3333, 0.1667, 0.3949], ["Si", 0.5, 0.5, 0.3949], ["Si", 0.6667, 0.8333, 0.3949], ["Si", 0.5, 1.0, 0.3949], ["Si", 0.6667, 0.3333, 0.3949], ["Si", 0.8333, 0.6667, 0.3949], ["Si", 0.8333, 0.1667, 0.3949], ["C", 0.1667, 0.6667, 0.3805], ["C", 0.3333, 0.0, 0.3805], ["C", 0.1667, 0.1667, 0.3805], ["C", 0.3333, 0.5, 0.3805], ["C", 0.5, 0.8333, 0.3805], ["C", 0.5, 0.3333, 0.3805], ["C", 0.6667, 0.6667, 0.3805], ["C", 0.8333, 0.0, 0.3805], ["C", 0.6667, 0.1667, 0.3805], ["C", 0.8333, 0.5, 0.3805], ["C", 0.0, 0.8333, 0.3805], ["C", 0.0, 0.3333, 0.3805], ["H", 0.1667, 0.6667, 0.3561], ["H", 0.3333, 0.0, 0.3561], ["H", 0.1667, 0.1667, 0.3561], ["H", 0.3333, 0.5, 0.3561], ["H", 0.5, 0.8333, 0.3561], ["H", 0.5, 0.3333, 0.3561], ["H", 0.6667, 0.6667, 0.3561], ["H", 0.8333, 0.0, 0.3561], ["H", 0.6667, 0.1667, 0.3561], ["H", 0.8333, 0.5, 0.3561], ["H", 0.0, 0.8333, 0.3561], ["H", 0.0, 0.3333, 0.3561], ["Si", 0.0077, 0.5139, 0.0003], ["Si", 0.1725, 0.8372, 0.0006], ["Si", 0.9985, 0.0055, 0.9987], ["Si", 0.1703, 0.3416, 0.0005], ["Si", 0.3328, 0.6726, 0.9998], ["Si", 0.3347, 0.168, 0.9979], ["Si", 0.502, 0.5106, 0.0004], ["Si", 0.6688, 0.8406, 0.0018], ["Si", 0.5018, 0.0057, 0.999], ["Si", 0.6726, 0.3432, 0.9992], ["Si", 0.8349, 0.6713, 0.0009], ["Si", 0.835, 0.1726, 0.0008], ["C", 0.1707, 0.6731, 0.0161], ["C", 0.3358, 0.0048, 0.0147], ["C", 0.1675, 0.1706, 0.0127], ["C", 0.3352, 0.5068, 0.0147], ["C", 0.5005, 0.8375, 0.014], ["C", 0.5017, 0.3394, 0.0124], ["C", 0.6696, 0.6732, 0.015], ["C", 0.8362, 0.0065, 0.0155], ["C", 0.6685, 0.1739, 0.0135], ["C", 0.8374, 0.5061, 0.0148], ["C", 0.0031, 0.8398, 0.0127], ["C", 0.002, 0.341, 0.0135], ["Si", 0.1675, 0.6678, 0.058], ["Si", 0.3338, 0.0008, 0.0572], ["Si", 0.1666, 0.1668, 0.0566], ["Si", 0.3336, 0.5013, 0.0575], ["Si", 0.4995, 0.8339, 0.0572], ["Si", 0.5001, 0.334, 0.0565], ["Si", 0.667, 0.6675, 0.0577], ["Si", 0.8342, 0.0011, 0.0579], ["Si", 0.6666, 0.1679, 0.057], ["Si", 0.834, 0.5007, 0.0575], ["Si", 0.0007, 0.8349, 0.0569], ["Si", 0.0002, 0.3348, 0.0571], ["C", 0.1667, 0.5, 0.0716], ["C", 0.3333, 0.8333, 0.0716], ["C", 0.1667, 1.0, 0.0716], ["C", 0.3333, 0.3333, 0.0716], ["C", 0.5, 0.6667, 0.0716], ["C", 0.5, 0.1667, 0.0716], ["C", 0.6667, 0.5, 0.0716], ["C", 0.8333, 0.8333, 0.0716], ["C", 0.6667, 1.0, 0.0716], ["C", 0.8333, 0.3333, 0.0716], ["C", 0.0, 0.6667, 0.0716], ["C", 0.0, 0.1667, 0.0716], ["Si", 0.1667, 0.5, 0.1147], ["Si", 0.3333, 0.8333, 0.1147], ["Si", 0.1667, 1.0, 0.1147], ["Si", 0.3333, 0.3333, 0.1147], ["Si", 0.5, 0.6667, 0.1147], ["Si", 0.5, 0.1667, 0.1147], ["Si", 0.6667, 0.5, 0.1147], ["Si", 0.8333, 0.8333, 0.1147], ["Si", 0.6667, 1.0, 0.1147], ["Si", 0.8333, 0.3333, 0.1147], ["Si", 0.0, 0.6667, 0.1147], ["Si", 0.0, 0.1667, 0.1147], ["C", 0.1667, 0.6667, 0.1291], ["C", 0.3333, 0.0, 0.1291], ["C", 0.1667, 0.1667, 0.1291], ["C", 0.3333, 0.5, 0.1291], ["C", 0.5, 0.8333, 0.1291], ["C", 0.5, 0.3333, 0.1291], ["C", 0.6667, 0.6667, 0.1291], ["C", 0.8333, 0.0, 0.1291], ["C", 0.6667, 0.1667, 0.1291], ["C", 0.8333, 0.5, 0.1291], ["C", 0.0, 0.8333, 0.1291], ["C", 0.0, 0.3333, 0.1291], ["Si", 0.1667, 0.6667, 0.1721], ["Si", 0.3333, 0.0, 0.1721], ["Si", 0.1667, 0.1667, 0.1721], ["Si", 0.3333, 0.5, 0.1721], ["Si", 0.5, 0.8333, 0.1721], ["Si", 0.5, 0.3333, 0.1721], ["Si", 0.6667, 0.6667, 0.1721], ["Si", 0.8333, 0.0, 0.1721], ["Si", 0.6667, 0.1667, 0.1721], ["Si", 0.8333, 0.5, 0.1721], ["Si", 0.0, 0.8333, 0.1721], ["Si", 0.0, 0.3333, 0.1721], ["C", 1.0, 0.5, 0.1863], ["C", 0.1667, 0.8333, 0.1863], ["C", 0.0, 0.0, 0.1863], ["C", 0.1667, 0.3333, 0.1863], ["C", 0.3333, 0.6667, 0.1863], ["C", 0.3333, 0.1667, 0.1863], ["C", 0.5, 0.5, 0.1863], ["C", 0.6667, 0.8333, 0.1863], ["C", 0.5, 1.0, 0.1863], ["C", 0.6667, 0.3333, 0.1863], ["C", 0.8333, 0.6667, 0.1863], ["C", 0.8333, 0.1667, 0.1863], ["Si", 1.0, 0.5, 0.2294], ["Si", 0.1667, 0.8333, 0.2294], ["Si", 0.0, 0.0, 0.2294], ["Si", 0.1667, 0.3333, 0.2294], ["Si", 0.3333, 0.6667, 0.2294], ["Si", 0.3333, 0.1667, 0.2294], ["Si", 0.5, 0.5, 0.2294], ["Si", 0.6667, 0.8333, 0.2294], ["Si", 0.5, 1.0, 0.2294], ["Si", 0.6667, 0.3333, 0.2294], ["Si", 0.8333, 0.6667, 0.2294], ["Si", 0.8333, 0.1667, 0.2294], ["C", 0.1667, 0.6667, 0.2438], ["C", 0.3333, 0.0, 0.2438], ["C", 0.1667, 0.1667, 0.2438], ["C", 0.3333, 0.5, 0.2438], ["C", 0.5, 0.8333, 0.2438], ["C", 0.5, 0.3333, 0.2438], ["C", 0.6667, 0.6667, 0.2438], ["C", 0.8333, 0.0, 0.2438], ["C", 0.6667, 0.1667, 0.2438], ["C", 0.8333, 0.5, 0.2438], ["C", 0.0, 0.8333, 0.2438], ["C", 0.0, 0.3333, 0.2438], ["H", 0.1667, 0.6667, 0.2682], ["H", 0.3333, 0.0, 0.2682], ["H", 0.1667, 0.1667, 0.2682], ["H", 0.3333, 0.5, 0.2682], ["H", 0.5, 0.8333, 0.2682], ["H", 0.5, 0.3333, 0.2682], ["H", 0.6667, 0.6667, 0.2682], ["H", 0.8333, 0.0, 0.2682], ["H", 0.6667, 0.1667, 0.2682], ["H", 0.8333, 0.5, 0.2682], ["H", 0.0, 0.8333, 0.2682], ["H", 0.0, 0.3333, 0.2682], ["O", 0.773, 0.135, 0.7661], ["Sc", 0.6911, 0.8335, 0.8779], ["O", 0.1167, 0.2366, 0.9111], ["O", 0.2187, 0.1352, 0.7237], ["Si", 0.965, 0.1652, 0.8487], ["Si", 0.4237, 0.7858, 0.8178], ["O", 0.3125, 0.1427, 0.6618], ["O", 0.1846, 0.8243, 0.9632], ["Si", 0.6319, 0.3309, 0.7268], ["O", 0.7375, 0.2884, 0.8883], ["O", 0.0118, 0.3305, 0.8579], ["O", 0.3164, 0.8674, 0.7615], ["Si", 0.2236, 0.7705, 0.7324], ["O", 0.0661, 0.7484, 0.7253], ["Sc", 0.0206, 0.0092, 0.9074], ["O", 0.2397, 0.3439, 0.7713], ["O", 0.8831, 0.8214, 0.8877], ["Sc", 0.2013, 0.1678, 0.8212], ["Sc", 0.8017, 0.6172, 0.8793], ["O", 0.5175, 0.841, 0.7098], ["O", 0.7909, 0.4438, 0.7128], ["O", 0.63, 0.3709, 0.7624], ["O", 0.2996, 0.8123, 0.8321], ["Sc", 0.782, 0.2588, 0.6886], ["O", 0.9705, 0.3173, 0.721], ["O", 0.6846, 0.8537, 0.6614], ["Si", 0.9473, 0.5853, 0.8174], ["O", 0.3005, 0.3716, 0.8409], ["O", 0.3128, 0.8841, 0.7034], ["O", 0.7797, 0.6666, 0.7572], ["O", 0.5637, 0.7182, 0.9118], ["Si", 0.4671, 0.4625, 0.6984], ["O", 0.347, 0.6221, 0.8006], ["Sc", 0.2764, 0.9097, 0.8721], ["O", 0.3613, 0.4429, 0.9146], ["O", 0.7958, 0.0546, 0.7109], ["Si", 0.1737, 0.1768, 0.7549], ["O", 0.0179, 0.1955, 0.8127], ["O", 0.5158, 0.7638, 0.8444], ["O", 0.4914, 0.5008, 0.663], ["Si", 0.7082, 0.7432, 0.7367], ["O", 0.8883, 0.5512, 0.9155], ["Sc", 0.7099, 0.1021, 0.8122], ["O", 0.224, 0.0422, 0.9017], ["Si", 0.8141, 0.0049, 0.949], ["O", 0.124, 0.8183, 0.6619], ["Si", 0.1929, 0.3893, 0.9281], ["O", 0.2355, 0.6225, 0.7315], ["Sc", 0.5708, 0.9638, 0.7467], ["O", 0.4994, 0.0087, 0.9625], ["O", 0.1382, 0.5031, 0.9184], ["O", 0.4938, 0.2904, 0.8743], ["Si", 0.6853, 0.5257, 0.779], ["O", 0.0696, 0.1069, 0.8619], ["O", 0.0281, 0.5481, 0.9636], ["Sc", 0.1481, 0.456, 0.695], ["O", 0.2591, 0.0335, 0.8378], ["O", 0.6467, 0.5248, 0.9186], ["Si", 0.769, 0.5193, 0.9415], ["O", 0.9429, 0.5721, 0.8553], ["O", 0.2287, 0.7775, 0.9124], ["O", 0.5061, 0.5404, 0.9638], ["O", 0.16, 0.3457, 0.6616], ["O", 0.8326, 0.1468, 0.6592], ["Sc", 0.4877, 0.5614, 0.8307], ["Sc", 0.2244, 0.9094, 0.7989], ["O", 0.1806, 0.3588, 0.9639], ["O", 0.6299, 0.8081, 0.7575], ["O", 0.676, 0.3131, 0.6603], ["O", 0.3129, 0.6691, 0.9623], ["O", 0.6832, 0.8616, 0.9648], ["O", 0.4997, 0.9859, 0.6602], ["O", 0.8332, 0.1544, 0.9634], ["Sc", 0.3863, 0.5598, 0.7535], ["O", 0.472, 0.0417, 0.8886], ["Sc", 0.1933, 0.9993, 0.6908], ["O", 0.0116, 0.4872, 0.8041], ["Sc", 0.9426, 0.4272, 0.8881], ["O", 0.3157, 0.4379, 0.7131], ["O", 0.8255, 0.6595, 0.9637], ["Sc", 0.3012, 0.2554, 0.8846], ["O", 0.9755, 0.9959, 0.6648], ["Si", 0.5229, 0.57, 0.9276], ["O", 0.5646, 0.6021, 0.7215], ["O", 0.8221, 0.8385, 0.7102], ["Sc", 0.936, 0.6276, 0.6901], ["Sc", 0.143, 0.4178, 0.812], ["O", 0.9972, 0.4937, 0.6652], ["O", 0.6511, 0.6336, 0.8579], ["Si", 0.581, 0.2003, 0.8716], ["Si", 0.8927, 0.164, 0.7394], ["O", 0.612, 0.1757, 0.8362], ["O", 0.0353, 0.751, 0.8068], ["O", 0.7776, 0.5252, 0.8082], ["O", 0.6143, 0.1709, 0.7225], ["O", 0.5041, 0.3417, 0.7093], ["O", 0.8189, 0.6585, 0.6613], ["O", 0.1994, 0.0813, 0.7813], ["O", 0.9678, 0.0027, 0.9602], ["O", 0.5412, 0.5327, 0.7888], ["Si", 0.4225, 0.8488, 0.683], ["Si", 0.177, 0.6658, 0.9424], ["O", 0.3357, 0.6922, 0.6637], ["O", 0.7946, 0.0428, 0.8487], ["O", 0.5334, 0.9262, 0.7971], ["O", 0.8168, 0.0012, 0.9128], ["Si", 0.8206, 0.953, 0.684], ["Sc", 0.3473, 0.0003, 0.9363], ["O", 0.3284, 0.1486, 0.9614], ["O", 0.0006, 0.1159, 0.7529], ["O", 0.6948, 0.3713, 0.9617]]}, "structure_after_r2scan": {"lattice_angstrom": [[9.228, 5.328, 0.0], [-9.228, 5.328, 0.0], [0.0, 0.0, 43.895]], "sites_fractional": [["Si", 0.997, 0.4946, 0.6258], ["Si", 0.1567, 0.8277, 0.625], ["Si", 0.994, 0.9966, 0.6252], ["Si", 0.163, 0.3315, 0.6247], ["Si", 0.3326, 0.6675, 0.6246], ["Si", 0.3294, 0.1608, 0.6248], ["Si", 0.4965, 0.4953, 0.6253], ["Si", 0.669, 0.8329, 0.6237], ["Si", 0.4986, 0.9966, 0.6228], ["Si", 0.6657, 0.3271, 0.6242], ["Si", 0.8283, 0.6612, 0.6244], ["Si", 0.8316, 0.1626, 0.6221], ["C", 0.1635, 0.6632, 0.6113], ["C", 0.329, 0.994, 0.6104], ["C", 0.1627, 0.1634, 0.6112], ["C", 0.332, 0.4995, 0.6111], ["C", 0.5, 0.8301, 0.61], ["C", 0.4975, 0.3297, 0.6111], ["C", 0.6622, 0.6624, 0.6107], ["C", 0.8324, 0.9968, 0.6089], ["C", 0.6636, 0.1616, 0.6088], ["C", 0.8326, 0.4968, 0.6104], ["C", 0.9943, 0.8313, 0.6101], ["C", 0.9982, 0.3321, 0.6096], ["Si", 0.1657, 0.6657, 0.5675], ["Si", 0.3323, 0.9988, 0.5672], ["Si", 0.1653, 0.1656, 0.5675], ["Si", 0.3333, 0.5002, 0.5675], ["Si", 0.5001, 0.8324, 0.5669], ["Si", 0.4996, 0.3327, 0.5676], ["Si", 0.6657, 0.6657, 0.5673], ["Si", 0.8336, 0.9992, 0.5665], ["Si", 0.6659, 0.1658, 0.5665], ["Si", 0.8337, 0.4994, 0.5674], ["Si", 0.9989, 0.8334, 0.5672], ["Si", 0.9998, 0.3338, 0.567], ["C", 0.1667, 0.5, 0.5527], ["C", 0.3333, 0.8333, 0.5527], ["C", 0.1667, 1.0, 0.5527], ["C", 0.3333, 0.3333, 0.5527], ["C", 0.5, 0.6667, 0.5527], ["C", 0.5, 0.1667, 0.5527], ["C", 0.6667, 0.5, 0.5527], ["C", 0.8333, 0.8333, 0.5527], ["C", 0.6667, 1.0, 0.5527], ["C", 0.8333, 0.3333, 0.5527], ["C", 0.0, 0.6667, 0.5527], ["C", 0.0, 0.1667, 0.5527], ["Si", 0.1667, 0.5, 0.5096], ["Si", 0.3333, 0.8333, 0.5096], ["Si", 0.1667, 1.0, 0.5096], ["Si", 0.3333, 0.3333, 0.5096], ["Si", 0.5, 0.6667, 0.5096], ["Si", 0.5, 0.1667, 0.5096], ["Si", 0.6667, 0.5, 0.5096], ["Si", 0.8333, 0.8333, 0.5096], ["Si", 0.6667, 1.0, 0.5096], ["Si", 0.8333, 0.3333, 0.5096], ["Si", 0.0, 0.6667, 0.5096], ["Si", 0.0, 0.1667, 0.5096], ["C", 0.1667, 0.6667, 0.4952], ["C", 0.3333, 0.0, 0.4952], ["C", 0.1667, 0.1667, 0.4952], ["C", 0.3333, 0.5, 0.4952], ["C", 0.5, 0.8333, 0.4952], ["C", 0.5, 0.3333, 0.4952], ["C", 0.6667, 0.6667, 0.4952], ["C", 0.8333, 0.0, 0.4952], ["C", 0.6667, 0.1667, 0.4952], ["C", 0.8333, 0.5, 0.4952], ["C", 0.0, 0.8333, 0.4952], ["C", 0.0, 0.3333, 0.4952], ["Si", 0.1667, 0.6667, 0.4522], ["Si", 0.3333, 0.0, 0.4522], ["Si", 0.1667, 0.1667, 0.4522], ["Si", 0.3333, 0.5, 0.4522], ["Si", 0.5, 0.8333, 0.4522], ["Si", 0.5, 0.3333, 0.4522], ["Si", 0.6667, 0.6667, 0.4522], ["Si", 0.8333, 0.0, 0.4522], ["Si", 0.6667, 0.1667, 0.4522], ["Si", 0.8333, 0.5, 0.4522], ["Si", 0.0, 0.8333, 0.4522], ["Si", 0.0, 0.3333, 0.4522], ["C", 1.0, 0.5, 0.438], ["C", 0.1667, 0.8333, 0.438], ["C", 0.0, 0.0, 0.438], ["C", 0.1667, 0.3333, 0.438], ["C", 0.3333, 0.6667, 0.438], ["C", 0.3333, 0.1667, 0.438], ["C", 0.5, 0.5, 0.438], ["C", 0.6667, 0.8333, 0.438], ["C", 0.5, 1.0, 0.438], ["C", 0.6667, 0.3333, 0.438], ["C", 0.8333, 0.6667, 0.438], ["C", 0.8333, 0.1667, 0.438], ["Si", 1.0, 0.5, 0.3949], ["Si", 0.1667, 0.8333, 0.3949], ["Si", 0.0, 0.0, 0.3949], ["Si", 0.1667, 0.3333, 0.3949], ["Si", 0.3333, 0.6667, 0.3949], ["Si", 0.3333, 0.1667, 0.3949], ["Si", 0.5, 0.5, 0.3949], ["Si", 0.6667, 0.8333, 0.3949], ["Si", 0.5, 1.0, 0.3949], ["Si", 0.6667, 0.3333, 0.3949], ["Si", 0.8333, 0.6667, 0.3949], ["Si", 0.8333, 0.1667, 0.3949], ["C", 0.1667, 0.6667, 0.3805], ["C", 0.3333, 0.0, 0.3805], ["C", 0.1667, 0.1667, 0.3805], ["C", 0.3333, 0.5, 0.3805], ["C", 0.5, 0.8333, 0.3805], ["C", 0.5, 0.3333, 0.3805], ["C", 0.6667, 0.6667, 0.3805], ["C", 0.8333, 0.0, 0.3805], ["C", 0.6667, 0.1667, 0.3805], ["C", 0.8333, 0.5, 0.3805], ["C", 0.0, 0.8333, 0.3805], ["C", 0.0, 0.3333, 0.3805], ["H", 0.1667, 0.6667, 0.3561], ["H", 0.3333, 0.0, 0.3561], ["H", 0.1667, 0.1667, 0.3561], ["H", 0.3333, 0.5, 0.3561], ["H", 0.5, 0.8333, 0.3561], ["H", 0.5, 0.3333, 0.3561], ["H", 0.6667, 0.6667, 0.3561], ["H", 0.8333, 0.0, 0.3561], ["H", 0.6667, 0.1667, 0.3561], ["H", 0.8333, 0.5, 0.3561], ["H", 0.0, 0.8333, 0.3561], ["H", 0.0, 0.3333, 0.3561], ["Si", 0.007, 0.5095, 0.0004], ["Si", 0.1717, 0.8338, 0.0005], ["Si", 0.9988, 0.0024, 0.999], ["Si", 0.1709, 0.3382, 0.0005], ["Si", 0.3327, 0.6691, 1.0], ["Si", 0.3342, 0.1647, 0.9978], ["Si", 0.502, 0.5073, 0.0003], ["Si", 0.6685, 0.8373, 0.0016], ["Si", 0.5021, 0.0026, 0.9991], ["Si", 0.6721, 0.3395, 0.9994], ["Si", 0.8346, 0.6676, 0.0006], ["Si", 0.835, 0.1691, 0.0004], ["C", 0.1702, 0.67, 0.016], ["C", 0.3354, 0.0018, 0.0145], ["C", 0.1677, 0.168, 0.0127], ["C", 0.3354, 0.5039, 0.0146], ["C", 0.5006, 0.8347, 0.0139], ["C", 0.5014, 0.3365, 0.0122], ["C", 0.6697, 0.6705, 0.0147], ["C", 0.836, 0.0035, 0.0154], ["C", 0.669, 0.171, 0.0134], ["C", 0.8371, 0.5032, 0.0147], ["C", 0.0027, 0.8366, 0.0126], ["C", 0.0022, 0.3376, 0.0132], ["Si", 0.1675, 0.6673, 0.058], ["Si", 0.3337, 0.0001, 0.0571], ["Si", 0.1666, 0.1663, 0.0566], ["Si", 0.3337, 0.5009, 0.0574], ["Si", 0.4994, 0.8332, 0.0571], ["Si", 0.4999, 0.3334, 0.0565], ["Si", 0.6671, 0.6672, 0.0576], ["Si", 0.8341, 0.0007, 0.0578], ["Si", 0.6668, 0.1674, 0.0569], ["Si", 0.834, 0.5002, 0.0575], ["Si", 0.0006, 0.8342, 0.0568], ["Si", 0.0001, 0.3341, 0.057], ["C", 0.1667, 0.5, 0.0716], ["C", 0.3333, 0.8333, 0.0716], ["C", 0.1667, 1.0, 0.0716], ["C", 0.3333, 0.3333, 0.0716], ["C", 0.5, 0.6667, 0.0716], ["C", 0.5, 0.1667, 0.0716], ["C", 0.6667, 0.5, 0.0716], ["C", 0.8333, 0.8333, 0.0716], ["C", 0.6667, 1.0, 0.0716], ["C", 0.8333, 0.3333, 0.0716], ["C", 0.0, 0.6667, 0.0716], ["C", 0.0, 0.1667, 0.0716], ["Si", 0.1667, 0.5, 0.1147], ["Si", 0.3333, 0.8333, 0.1147], ["Si", 0.1667, 1.0, 0.1147], ["Si", 0.3333, 0.3333, 0.1147], ["Si", 0.5, 0.6667, 0.1147], ["Si", 0.5, 0.1667, 0.1147], ["Si", 0.6667, 0.5, 0.1147], ["Si", 0.8333, 0.8333, 0.1147], ["Si", 0.6667, 1.0, 0.1147], ["Si", 0.8333, 0.3333, 0.1147], ["Si", 0.0, 0.6667, 0.1147], ["Si", 0.0, 0.1667, 0.1147], ["C", 0.1667, 0.6667, 0.1291], ["C", 0.3333, 0.0, 0.1291], ["C", 0.1667, 0.1667, 0.1291], ["C", 0.3333, 0.5, 0.1291], ["C", 0.5, 0.8333, 0.1291], ["C", 0.5, 0.3333, 0.1291], ["C", 0.6667, 0.6667, 0.1291], ["C", 0.8333, 0.0, 0.1291], ["C", 0.6667, 0.1667, 0.1291], ["C", 0.8333, 0.5, 0.1291], ["C", 0.0, 0.8333, 0.1291], ["C", 0.0, 0.3333, 0.1291], ["Si", 0.1667, 0.6667, 0.1721], ["Si", 0.3333, 0.0, 0.1721], ["Si", 0.1667, 0.1667, 0.1721], ["Si", 0.3333, 0.5, 0.1721], ["Si", 0.5, 0.8333, 0.1721], ["Si", 0.5, 0.3333, 0.1721], ["Si", 0.6667, 0.6667, 0.1721], ["Si", 0.8333, 0.0, 0.1721], ["Si", 0.6667, 0.1667, 0.1721], ["Si", 0.8333, 0.5, 0.1721], ["Si", 0.0, 0.8333, 0.1721], ["Si", 0.0, 0.3333, 0.1721], ["C", 1.0, 0.5, 0.1863], ["C", 0.1667, 0.8333, 0.1863], ["C", 0.0, 0.0, 0.1863], ["C", 0.1667, 0.3333, 0.1863], ["C", 0.3333, 0.6667, 0.1863], ["C", 0.3333, 0.1667, 0.1863], ["C", 0.5, 0.5, 0.1863], ["C", 0.6667, 0.8333, 0.1863], ["C", 0.5, 1.0, 0.1863], ["C", 0.6667, 0.3333, 0.1863], ["C", 0.8333, 0.6667, 0.1863], ["C", 0.8333, 0.1667, 0.1863], ["Si", 1.0, 0.5, 0.2294], ["Si", 0.1667, 0.8333, 0.2294], ["Si", 0.0, 0.0, 0.2294], ["Si", 0.1667, 0.3333, 0.2294], ["Si", 0.3333, 0.6667, 0.2294], ["Si", 0.3333, 0.1667, 0.2294], ["Si", 0.5, 0.5, 0.2294], ["Si", 0.6667, 0.8333, 0.2294], ["Si", 0.5, 1.0, 0.2294], ["Si", 0.6667, 0.3333, 0.2294], ["Si", 0.8333, 0.6667, 0.2294], ["Si", 0.8333, 0.1667, 0.2294], ["C", 0.1667, 0.6667, 0.2438], ["C", 0.3333, 0.0, 0.2438], ["C", 0.1667, 0.1667, 0.2438], ["C", 0.3333, 0.5, 0.2438], ["C", 0.5, 0.8333, 0.2438], ["C", 0.5, 0.3333, 0.2438], ["C", 0.6667, 0.6667, 0.2438], ["C", 0.8333, 0.0, 0.2438], ["C", 0.6667, 0.1667, 0.2438], ["C", 0.8333, 0.5, 0.2438], ["C", 0.0, 0.8333, 0.2438], ["C", 0.0, 0.3333, 0.2438], ["H", 0.1667, 0.6667, 0.2682], ["H", 0.3333, 0.0, 0.2682], ["H", 0.1667, 0.1667, 0.2682], ["H", 0.3333, 0.5, 0.2682], ["H", 0.5, 0.8333, 0.2682], ["H", 0.5, 0.3333, 0.2682], ["H", 0.6667, 0.6667, 0.2682], ["H", 0.8333, 0.0, 0.2682], ["H", 0.6667, 0.1667, 0.2682], ["H", 0.8333, 0.5, 0.2682], ["H", 0.0, 0.8333, 0.2682], ["H", 0.0, 0.3333, 0.2682], ["O", 0.7735, 0.116, 0.7652], ["Sc", 0.6953, 0.8224, 0.8778], ["O", 0.1212, 0.2261, 0.911], ["O", 0.225, 0.1224, 0.7245], ["Si", 0.9688, 0.151, 0.8489], ["Si", 0.4267, 0.7714, 0.8183], ["O", 0.3163, 0.1435, 0.6614], ["O", 0.1836, 0.8186, 0.9629], ["Si", 0.6305, 0.3171, 0.7269], ["O", 0.74, 0.2682, 0.8888], ["O", 0.0145, 0.3163, 0.8579], ["O", 0.3193, 0.8544, 0.7619], ["Si", 0.227, 0.7565, 0.7329], ["O", 0.0672, 0.7264, 0.7261], ["Sc", 0.0232, 0.9971, 0.908], ["O", 0.2443, 0.3289, 0.7718], ["O", 0.8874, 0.8105, 0.8877], ["Sc", 0.2058, 0.1532, 0.8216], ["Sc", 0.806, 0.606, 0.8791], ["O", 0.5243, 0.8351, 0.7091], ["O", 0.7889, 0.4344, 0.7133], ["O", 0.6246, 0.3529, 0.7626], ["O", 0.3024, 0.7977, 0.8325], ["Sc", 0.7824, 0.2544, 0.6877], ["O", 0.9696, 0.3049, 0.7208], ["O", 0.6882, 0.8483, 0.6614], ["Si", 0.9488, 0.5673, 0.8177], ["O", 0.3051, 0.3565, 0.8416], ["O", 0.3152, 0.8724, 0.7041], ["O", 0.7794, 0.6486, 0.7578], ["O", 0.5657, 0.7095, 0.9113], ["Si", 0.4653, 0.4469, 0.698], ["O", 0.3501, 0.6078, 0.8012], ["Sc", 0.2772, 0.8954, 0.8724], ["O", 0.364, 0.4349, 0.9142], ["O", 0.8042, 0.0387, 0.71], ["Si", 0.1764, 0.1626, 0.7554], ["O", 0.0234, 0.1809, 0.813], ["O", 0.5201, 0.7504, 0.8447], ["O", 0.4909, 0.4926, 0.663], ["Si", 0.7074, 0.7233, 0.7371], ["O", 0.8859, 0.5359, 0.9154], ["Sc", 0.713, 0.088, 0.8121], ["O", 0.2266, 0.0312, 0.9014], ["Si", 0.8159, 0.9995, 0.9489], ["O", 0.1295, 0.8178, 0.6619], ["Si", 0.1956, 0.3791, 0.9281], ["O", 0.2457, 0.6126, 0.7319], ["Sc", 0.5716, 0.948, 0.7469], ["O", 0.5005, 0.0035, 0.9625], ["O", 0.1379, 0.4902, 0.9185], ["O", 0.4974, 0.2751, 0.875], ["Si", 0.6851, 0.5076, 0.7796], ["O", 0.0724, 0.0924, 0.8623], ["O", 0.0271, 0.5412, 0.9635], ["Sc", 0.1484, 0.4464, 0.695], ["O", 0.2603, 0.0173, 0.838], ["O", 0.6479, 0.5163, 0.9185], ["Si", 0.7697, 0.5109, 0.9416], ["O", 0.9433, 0.5537, 0.8555], ["O", 0.2235, 0.763, 0.9122], ["O", 0.5068, 0.535, 0.9636], ["O", 0.1615, 0.3425, 0.6613], ["O", 0.8362, 0.1545, 0.6585], ["Sc", 0.4909, 0.5471, 0.8315], ["Sc", 0.2246, 0.8927, 0.7993], ["O", 0.1833, 0.3511, 0.9637], ["O", 0.6264, 0.7878, 0.7573], ["O", 0.6768, 0.3125, 0.6603], ["O", 0.3122, 0.663, 0.9624], ["O", 0.6838, 0.857, 0.9644], ["O", 0.4986, 0.9817, 0.6604], ["O", 0.8342, 0.1493, 0.9629], ["Sc", 0.3885, 0.5447, 0.7536], ["O", 0.4728, 0.0254, 0.889], ["Sc", 0.2071, 0.9964, 0.6901], ["O", 0.0143, 0.4706, 0.8042], ["Sc", 0.9429, 0.4105, 0.8886], ["O", 0.315, 0.4237, 0.7131], ["O", 0.827, 0.6528, 0.9633], ["Sc", 0.3051, 0.2442, 0.8849], ["O", 0.9754, 0.9879, 0.6648], ["Si", 0.5249, 0.5621, 0.9275], ["O", 0.565, 0.5845, 0.7215], ["O", 0.8228, 0.8164, 0.7105], ["Sc", 0.934, 0.6185, 0.6904], ["Sc", 0.147, 0.4028, 0.8121], ["O", 0.9981, 0.4902, 0.6651], ["O", 0.6566, 0.6225, 0.8579], ["Si", 0.5832, 0.1835, 0.8723], ["Si", 0.895, 0.1501, 0.7385], ["O", 0.6134, 0.158, 0.8368], ["O", 0.0359, 0.7335, 0.8073], ["O", 0.7791, 0.5051, 0.8082], ["O", 0.6168, 0.1589, 0.7221], ["O", 0.5031, 0.3262, 0.7087], ["O", 0.8228, 0.6553, 0.6612], ["O", 0.1976, 0.0639, 0.7818], ["O", 0.9686, 0.9974, 0.9604], ["O", 0.5428, 0.5165, 0.7897], ["Si", 0.4266, 0.843, 0.6828], ["Si", 0.1755, 0.6574, 0.9429], ["O", 0.339, 0.6885, 0.6633], ["O", 0.7986, 0.0281, 0.8481], ["O", 0.5368, 0.911, 0.7974], ["O", 0.8211, 0.9928, 0.9126], ["Si", 0.8229, 0.9311, 0.6848], ["Sc", 0.3481, 0.9937, 0.9367], ["O", 0.3275, 0.1428, 0.9611], ["O", 0.0045, 0.105, 0.7524], ["O", 0.6941, 0.3638, 0.9618]]}, "definitions": "The barrier for holes is the channel's valence edge less the insulator's, and that for electrons is the insulator's conduction edge less the channel's. By our own rule, the glass's valence edge passes over one filled level for every 20 anions, which in oxides usually puts it 0.2 to 0.7 eV under the highest, and with nitrogen can put it further. Its conduction edge passes over up to as many empty levels that are spread over fewer than ten atoms.", "run_times": ["r²SCAN and HSE06 on the channel's crystal (8 atoms): 8 s on 16 vCPUs (Intel Xeon).", "melt, quench and vibrations of the glass with PET-MAD, 6 runs (110 atoms): 1,724 to 2,504 s each on 4 vCPUs (AMD EPYC).", "r²SCAN relaxation of the glass in the DFT code, 6 runs (110 atoms): 144 to 370 s each on 16 vCPUs (AMD EPYC, Intel Xeon).", "levels of the glass in the DFT code, once with HSE06 and twice with dielectric-dependent PBE0, 6 runs (110 atoms): 204 to 1,012 s each on 16 vCPUs (AMD EPYC).", "melt and quench of the insulator on the channel with PET-MAD, 10 runs (279 atoms): 654 to 3,065 s each on 16 vCPUs (AMD EPYC, Intel Xeon).", "r²SCAN relaxation of the stack in the DFT code, 10 runs (375 atoms): 153 to 298 s each on 16 vCPUs (AMD EPYC, Intel Xeon)."]}